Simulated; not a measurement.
{"formula": "In", "space_group": "I4/mmm", "property": "relaxed structure and ground state", "method": {"name": "AM05", "program": "VASP 6.6.1", "in_general": "The crystal is relaxed with density functional theory in VASP, a plane-wave PAW code, using AM05, a GGA functional, with spin. DFT starts from a learned potential's guess (PET-MAD or PET-OMat) where that lies near the starting structure, and from the starting structure too where the guess goes far. A few collinear magnetic orders are tried wherever a moment survives, and the relaxation keeps the starting symmetry unless such an order lowers it. All this is at 0 K, for perfectly ordered crystals, without zero-point energy, spin–orbit coupling, a Hubbard U or long-range dispersion forces. VASP gives the energies, forces and stresses, and our own optimiser moves the atoms and the cell, with the stress corrected for the finite cutoff."}, "values": {"volume_Å3_per_atom": 25.59, "density_g_per_cm3": 7.45, "formation_energy_eV_per_atom": 0.0, "band_gap_eV": 0.0, "magnetic_order": "none"}, "structure": {"cell": {"a": 3.191, "c": 5.025}, "sites": [["In", "2a", 0, 0, 0]], "relaxed_in": "AM05", "starting_structure": "a measured one from the Crystallography Open Database", "before_relaxation": {"space_group": "I4/mmm", "cell": {"a": 3.251, "c": 4.947}, "sites": [["In", "2a", 0, 0, 0]]}}, "measured": ["Measured at an unlisted temperature: a = 3.251 Å and c = 4.947 Å (Moshopoulou et al., Acta Crystallographica B, 2006; COD 2100456). The relaxed volume is 2.1% smaller."], "notes_on_the_results": {"notes": ["Relaxed In: space group I4/mmm, 1 atom in the primitive cell, 25.59 Å³ per atom, 7.45 g/cm³", "Neighbours: In has 12 In (4 at 3.19 and 8 at 3.38 Å) [cuboctahedron].", "Formation energy: 0.000 eV per atom, from tetragonal In (space group I4/mmm).", "Magnetism: no moments survive from a start with parallel spins.", "Band gap (AM05): none, so it is a metal. The density of states at the Fermi level, averaged over about 0.1 eV, is 0.42 per eV per atom."]}, "run_times": {"this_calculation": ["VASP, AM05 single point (1 atom, 200 k-points, spin-polarised, light settings): 9 s on 16 vCPUs (Intel Xeon).", "The learned potential PET-OMat, finite-difference Hessian to precondition DFT's relaxation, 2 runs (1 atom): 7 to 10 s each on 4 vCPUs (AMD EPYC).", "VASP, AM05 relaxation, 2 runs (1 atom): 33 s (2,000 k-points, 4 steps) and 46 s (17×17×17 k-mesh, 5 steps) on 16 vCPUs (Intel Xeon).", "VASP, AM05 single point with band energies (1 atom, 12×12×12 k-mesh, bands at 424 k-points): 18 s on 16 vCPUs (AMD EPYC).", "Together these used 29 vCPU-minutes."]}}